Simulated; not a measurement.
{"formula": "Sb2Se2S", "space_group": "R3m", "property": "dielectric response", "method": {"name": "r²SCAN perturbation theory for the field, and r²SCAN+rVV10 finite displacements for the vibrations, at 0 K", "program": "dft", "known_error": "In our tests against measurements, in r²SCAN, electronic permittivities of main-group and closed-shell compounds were typically 4% too high (65 crystals), and static ones over 40 were from 6 to 130% too high, the largest worst (8, mostly measured at room temperature)."}, "notes": ["In our tests on crystals that have gaps under 1.5 eV and no Pb or Bi, the electronic permittivity was up to 40% off.", "The indices and the reflectance, at normal incidence, hold well below the gap and above the vibrations, and the polarisability is by Clausius and Mossotti's relation. A single permittivity is a mean over directions, and the single index and the reflectance follow from the mean electronic permittivity. The principal indices are listed lowest first, and the birefringence is their spread.", "Tensors have x along a and y in the plane of a and b, and a Born tensor is that of the atom at its site's listed position, with a row for each direction of the field. An element's sites are numbered in the structure's order.", "The listed frequencies are harmonic, at Γ and transverse, with each degenerate set given once. Stability away from Γ wasn't calculated.", "The static permittivity is for a cell that keeps its shape, so it leaves out any part from a piezoelectric strain.", "The values leave out spin–orbit coupling.", "The remaining notes are on the crystal's structure and ground state.", "Without spin–orbit coupling, a narrow gap in r²SCAN+rVV10 of a compound of Sb, Te, Hg or Tl can be too wide as well as too narrow.", "With spin–orbit coupling a gap in r²SCAN+rVV10 is usually too narrow, so it needn't be nearer the real one than the gap without."], "caution": "Some of these results are doubtful; see the notes after them.", "values": {"static_permittivity": 163, "electronic_permittivity": 19.8, "ionic_permittivity": 143, "refractive_index": 4.45, "principal_refractive_indices": [3.519, 4.842, 4.842], "birefringence": 1.324, "reflectance_below_the_gap": 0.4, "electronic_polarisability_Å3_per_formula_unit": 27.0, "static_permittivity_tensor": [[236, 0, 0], [0, 236, 0], [0, 0, 15.1]], "electronic_permittivity_tensor": [[23.4, 0, 0], [0, 23.4, 0], [0, 0, 12.4]], "born_charges_e": [{"site": "Sb1", "mean": 5.37, "tensor": [[6.95, 0, 0], [0, 6.95, 0], [0, 0, 2.21]]}, {"site": "Sb2", "mean": 6.07, "tensor": [[7.93, 0, 0], [0, 7.93, 0], [0, 0, 2.35]]}, {"site": "Se1", "mean": -3.15, "tensor": [[-4.47, 0, 0], [0, -4.47, 0], [0, 0, -0.53]]}, {"site": "Se2", "mean": -4.07, "tensor": [[-4.7, 0, 0], [0, -4.7, 0], [0, 0, -2.8]]}, {"site": "S", "mean": -4.23, "tensor": [[-5.72, 0, 0], [0, -5.72, 0], [0, 0, -1.24]]}], "infrared_active_frequencies_cm-1": [48, 67, 95, 136, 158, 176, 205, 256], "permittivity_that_each_adds": [43.5, 95.6, 0.05, 0.3, 0.53, 2.54, 0.23, 0.1], "other_optical_frequencies_cm-1": [], "highest_polar_longitudinal_frequency_cm-1": 260}, "structure": {"cell": {"a": 3.983, "c": 28.615}, "sites": [["Sb", "3a", 0, 0, 0], ["Sb", "3a", 0, 0, 0.2004], ["Se", "3a", 0, 0, 0.388], ["Se", "3a", 0, 0, 0.5997], ["S", "3a", 0, 0, 0.8189]], "relaxed_in": "r²SCAN+rVV10", "starting_structure": "a calculated one from the Alexandria database"}, "ground_state": {"method": "r²SCAN+rVV10", "program": "dft", "energy_above_hull_meV_per_atom": 47, "magnetic_order": "none"}, "notes_on_the_results": {"notes": ["The least direct gap is only 0.52 eV in r²SCAN, whose gaps are usually too narrow, so the electronic permittivity and the figures that follow from it may be too large. In our tests r²SCAN's ε∞ was 7% above measurement in GaAs, but 29% in Cu₂O, whose band edge has d states.", "Of the 143 that the ions add to the mean permittivity, 95.6 comes from the vibration at 67 cm⁻¹ (kinetic energy 49% Sb, 34% Se and 17% S) and 43.5 from that at 48 cm⁻¹ (79% Sb and 21% Se). The polar vibrations' mean frequency, weighted by what each adds and taken over inverse squares, is 60 cm⁻¹.", "The lowest optical vibration's kinetic energy is 79% Sb and 21% Se, and the highest one's 73% S and 24% Sb.", "The remaining notes are on the crystal's structure and ground state.", "Another structure of this formula, one from OQMD in space group R-3m, lies 23 meV per atom below the crystal."]}, "run_times": {"this_property": ["r²SCAN+rVV10 finite-difference Γ-point phonons with their ground state, 2 runs (5 atoms): 59 s (392 k-points) and 1.7 min (1,350 k-points) on 16 vCPUs (AMD EPYC).", "r²SCAN DFPT permittivity and Born charges with their ground state (5 atoms, 392 k-points, 2,646-point k-mesh for the density and further k-points of its own for the field's response): 70 s on 16 vCPUs (AMD EPYC).", "Together these used 61 vCPU-minutes."]}}